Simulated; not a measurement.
{"formula": "K8Co3O8", "space_group": "C2/m", "property": "relaxed structure and formation energy", "method": {"name": "r²SCAN+U (U = 2.3 eV on Co)", "program": "dft", "known_error": "On oxides and halides with a U in our tests, it missed measured formation enthalpies by 0.03 eV per atom and volumes by 1% on average. Its competing phases and elements may have used any of our builds. Put on one zero, their energies agreed within 0.13 meV per atom in nine of ten, but about one magnetic run in fifty ended in another state."}, "notes": ["A learned potential took the relaxation's first steps, and DFT finished it. No distortion of lower symmetry was looked for, except any that an order of spins or orbitals brings, so the crystal may be unstable against one.", "The hull is built from a list of measured and predicted phases of these elements, in the same method. Most of those were relaxed by a learned potential and then loosely by DFT, which in a few left the potential's cell as it was.", "The energies of the metals with a U, and of O₂, F₂ and Cl₂, each have a shift that is fitted to measured formation enthalpies.", "A label such as K1 counts that element's sites, in the structure's order.", "The formation energy is relative to bcc K, Co's fitted energy and O₂'s fitted energy.", "Our list of phases has no other structure of this formula, so none was compared.", "In our tests on oxides, the gap in r²SCAN with a U missed measured ones by 0.5 eV on average, and was about as often too wide as too narrow.", "r²SCAN+U can choose the wrong magnetic order, or give one to a crystal that really has none."], "caution": "Some of these results are doubtful; see the notes after them.", "values": {"formation_energy_eV_per_atom": -1.421, "energy_above_hull_meV_per_atom": 21, "band_gap_eV": 2.01, "gap_is_direct": false, "least_direct_gap_eV": 2.56, "density_g_per_cm3": 2.63, "volume_Å3_per_atom": 20.52, "magnetic_order": "ferromagnetic", "kind_of_order_is_decided_in_this_method": false, "net_moment_μB_per_formula_unit": 11.0, "dimensions_of_bonding": 3, "is_polar": false, "nearest_neighbours_Å": {"Co–O": 1.71, "K–O": 2.64}, "neighbours": {"K1": "5 O (4 at 2.64 to 2.77 and 1 at 3.58 Å) and 3 Co (2 at 3.45 and 1 at 3.48 Å) [2 more O at 4.24 Å]", "K2 and K4": "5 O at 2.71 to 2.80 Å", "K3": "5 O at 2.70 to 2.92 Å", "Co1": "2 O at 1.71 Å (180° apart)", "Co2": "3 O (1 at 1.76, 1 at 1.77 and 1 at 1.78 Å) [CoO₃ trigonal plane]", "O1": "1 Co at 1.71 Å and 5 K (1 at 2.64, 3 at 2.76 and 1 at 3.58 Å)", "O2, O3 and O4": "1 Co at 1.76 to 1.78 Å and 5 K at 2.70 to 2.92 Å"}, "shortest_distances_of_other_pairs_Å": {"K–Co": 3.17, "K–K": 3.56}, "lowest_mixture_of_other_formulas": [{"formula": "K3CoO3", "space_group": "C2/m", "share_of_atoms": 0.983, "formation_energy_eV_per_atom": -1.468, "structure_is_by_analogy": true}, {"formula": "Co", "share_of_atoms": 0.018}], "energy_above_that_mixture_meV_per_atom": 21}, "structure": {"cell": {"a": 19.334, "b": 5.403, "c": 7.825, "beta": 107.47}, "sites": [["K", "4i", 0.1034, 0, 0.4486], ["K", "4i", 0.1708, 0, 0.9656], ["K", "4i", 0.305, 0, 0.708], ["K", "4i", 0.4712, 0, 0.2617], ["Co", "2a", 0, 0, 0], ["Co", "4i", 0.3117, 0, 0.302], ["O", "4i", 0.0229, 0, 0.8047], ["O", "4i", 0.224, 0, 0.3278], ["O", "4i", 0.3221, 0, 0.0856], ["O", "4i", 0.3905, 0, 0.4913]], "relaxed_in": "r²SCAN+U (U = 2.3 eV on Co)", "before_relaxation": {"source": "a calculated one from the Alexandria database", "space_group": "C2/m", "cell": {"a": 19.746, "b": 5.441, "c": 8.039, "beta": 108.13}, "sites": [["K", "4i", 0.1045, 0, 0.4404], ["K", "4i", 0.1709, 0, 0.9669], ["K", "4i", 0.3033, 0, 0.7014], ["K", "4i", 0.4698, 0, 0.2616], ["Co", "2a", 0, 0, 0], ["Co", "4i", 0.3123, 0, 0.3023], ["O", "4i", 0.0215, 0, 0.8086], ["O", "4i", 0.2257, 0, 0.3259], ["O", "4i", 0.3226, 0, 0.0913], ["O", "4i", 0.3897, 0, 0.4909]]}}, "notes_on_the_results": {"notes": ["The relaxed crystal is itself among the listed phases, one from Alexandria.", "The lowest calculated mixture of competing phases rests on the fitted energy of Co, with which that metal's compounds are usually off by 0.1 eV for each of its atoms, and seldom by over 0.3. Alloys and other metal-rich compounds of Co are left out in r²SCAN+U, and one of them might lower the mixture.", "The magnetic order is undecided, since the lowest states are too close to rank with confidence.", "Occupations of the d shells' natural orbitals, out of 1 for each spin, with U = 2.3 eV on Co: Co1, majority 1.00 × 4, 0.86 and minority 0.99, 0.76, 0.28 × 2, 0.00; Co2, majority 1.00 × 2, 0.99 × 2, 0.96 and minority 0.92, 0.38 × 2, 0.23, 0.22.", "The electrons with a U may settle in several states, and this is the lowest that a search found in this cell.", "The band gap runs from the top of the valence bands at Γ in the majority spin to the bottom of the conduction bands at Γ in the other. The least direct gap within one spin lies at Γ."]}, "run_times": {"relaxation_and_ground_state": ["The learned potential PET-OMat, first guess at the structure, which DFT may not use (19 atoms): 10 s on 4 vCPUs (AMD EPYC).", "r²SCAN+U single point, 12 runs (19 atoms): from 12 s (16 k-points, light settings) to 49 s (24 k-points, spin-polarised) on 4 vCPUs (Intel Xeon), summing to 4.8 min.", "r²SCAN+U single point, 18 runs (spin-polarised): from 6 s (19 atoms, 36 k-points, light settings) to 35 min (38 atoms, 80 k-points) on 16 vCPUs, summing to 43 min.", "r²SCAN+U search for the lowest filling of the orbitals, 2 runs (19 atoms, 9 k-points, spin-polarised, light settings): 28 to 71 s each on 4 vCPUs (Intel Xeon).", "r²SCAN+U relaxation (19 atoms, 24 k-points, spin-polarised, 5 steps): 14 s on 16 vCPUs (Intel Xeon).", "r²SCAN+U single point with band energies, 2 runs (19 atoms, 160 k-points, spin-polarised): 16 s (bands at 41 k-points) and 36 s (bands at 62 k-points) on 16 vCPUs.", "Together these used 12 vCPU-hours."]}}